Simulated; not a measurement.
{"formula": "Mg2As2O7", "space_group": "C2/m", "property": "point defect", "of": {"defect": "O vacancy", "site": ["O", "2c", 0, 0, 0.5]}, "method": {"name": "r²SCAN supercell at one k-point, searched from several starting structures in PBEsol, corrected for its size, and set against HSE06's band edges", "program": "VASP 6.6.1, with our DFT code for the band edges and the permittivity, and pydefect 0.10.1 for the correction", "known_error": "Seven anion vacancies' levels were 0.6 eV from measured ones on average; formation energies were 0.5 eV off for Schottky and Frenkel pairs, nearly all in halides, and a like calculation of neutral oxygen vacancies was 0.8 eV off."}, "notes": ["The remaining notes are on the crystal's structure and ground state.", "The gap in r²SCAN is typically 20 to 30% too narrow, by our tests."], "caution": "Some of these results are doubtful; see the notes after them.", "structure": {"cell": {"a": 6.564, "b": 8.528, "c": 4.773, "beta": 103.41}, "sites": [["Mg", "4g", 0, 0.3109, 0], ["As", "4i", 0.2344, 0, 0.4014], ["O", "2c", 0, 0, 0.5], ["O", "4i", 0.4025, 0, 0.7255], ["O", "8j", 0.2338, 0.1639, 0.2093]], "relaxed_in": "r²SCAN", "starting_structure": "a measured one from the Crystallography Open Database"}, "values": {"stable_charges": null, "transition_levels": null, "formation_energy_with_fermi_level_at_valence_band_top_eV": null, "formation_energy_with_fermi_level_in_mid_gap_eV": null}, "ground_state": {"method": "r²SCAN", "program": "our DFT code", "energy_above_hull_meV_per_atom": 0, "magnetic_order": "none"}, "notes_on_the_results": {"notes": ["The perfect crystal gains by a distortion that a defect or a carrier set off in another calculation, so it is probably unstable at 0 K, and these numbers are for the undistorted form.", "Charges from +2 to −2 were calculated, in a supercell of 66 atoms whose images lie 9.5 Å apart. There, at one mean-value k-point, away from Γ, VASP relaxed 14 defect structures with PBEsol, and then, with r²SCAN, the best at each charge that the defect held. A relaxation stops, often at its first step in the second functional, once it is predicted to gain under 4 meV more in the first or 8 meV in the second, and that gain is counted. One that runs out of steps may have up to 50 meV left. The size correction (after Kumagai and Oba) uses a static permittivity taken as 11 to 110 by axis. In our DFT code's perturbation theory with r²SCAN a polar vibration is imaginary, at 83i cm⁻¹, so the crystal has no static permittivity of its own, and that vibration is taken as real and very soft. Of three sites it is on the one that is lowest at a charge of +2, by 0.81 and 1.62 eV in PBEsol. Its other charges were started only there, and on another site its levels may differ.", "The band edges are HSE06's, by our DFT code, 5.5 eV apart. Aligned by the mean electrostatic potential, HSE06's valence-band top lies 0.84 eV below r²SCAN's, and its conduction-band bottom 0.41 eV above r²SCAN's, whose gap is 4.28 eV with the supercell's settings. Unless it is said below, a deep level stays put while those edges move, so its depth changes by that edge's shift.", "The defect's levels aren't settled, since at a charge of −2 the whole cell rearranged. Started from the same rearrangement, the perfect supercell gains nothing that matters in PBEsol, so the rearrangement is the defect's own, and reaches too far for this cell.", "The study goes on without counting those runs of the defect, so none of the numbers below is settled. That leaves no calculated state at a charge of −2, though one there may be stable. It may lie far lower, so any formation energy below may be far too high, and any charge beyond those that were calculated is a guess. As the Fermi level rises through the gap, the defect's charge goes from +2 to 0, then −1. (+2/0) lies 2.79 eV above the valence-band top and 2.73 eV below the conduction-band bottom. It takes more than one electron at once (negative U), and there the charge +1 lies 1.37 eV higher. (0/−1) lies 3.99 eV above the valence-band top and 1.54 eV below the conduction-band bottom.", "At a charge of +2, its 2 nearest As (at first 1.71 Å away) move about 0.5 Å outwards. At a charge of 0, its 2 nearest As (at first 1.71 Å away) move about 0.4 Å inwards. At a charge of −1, with one unpaired electron and 63% of the atoms' spin on two As and two O, its 2 nearest As (at first 1.71 Å away) move about 0.2 Å inwards.", "Formation energy, not settled: 0.59 eV with the Fermi level in mid-gap (−4.93 eV at the valence-band top and −0.88 eV at the conduction-band bottom), under the conditions of growth that favour the defect most, with a chemical potential, counted from the element at 0 K, of −1.59 eV for O, in equilibrium with solid Mg₃(AsO₄)₂ from the Materials Project and solid As₂O₃ from the Materials Project. Under the conditions that favour it least, it costs 0.49 eV more. Where the energy is below zero, the defect would form until it had moved the Fermi level.", "At a charge of −1 the defect can capture a hole from the valence-band top, which frees 3.99 eV. Its luminescence isn't settled, since its levels aren't, so these numbers are only for information. The atoms then move, by 6.1 amu^½ Å in mass-weighted distance, and give 1.85 eV to phonons, so the emission peaks at 2.14 eV. Of that relaxation, 0.58 eV is the correction for the cell's size, mostly for the ions' polarisation beyond it. The motion and its forces are only those within the cell. By the forces that set off that motion, the phonons' mean energy is 48 meV, and so the Huang–Rhys factor is 39. That makes the band 0.70 eV wide at half its height in the cold, and 0.82 eV at 300 K. The two states' parabolas cross 0.62 eV up, which is the classical barrier to capture without light. Any error in HSE06's gap passes into these energies.", "At a charge of +1 and −2 at least one starting structure didn't settle, or rearranged the whole cell, and is left out.", "These further numbers aren't settled. A state at a charge of −2 isn't counted, since the whole cell rearranged. If it is counted, then by r²SCAN's own states, at +2, +1, 0, −1 and −2, (0/−2) lies 1.85 eV below the conduction-band bottom."]}, "run_times": {"this_property": ["Our DFT code, r²SCAN single point (11 atoms, 80 k-points): 8 s on 4 vCPUs (AMD EPYC).", "Our DFT code, HSE06 single point with band energies (11 atoms, 48 k-points, bands at 1 k-point): 36 s on 16 vCPUs (AMD EPYC).", "Our DFT code, r²SCAN single point with band energies (11 atoms, 144 k-points, bands at 4 k-points): 10 s on 4 vCPUs (AMD EPYC).", "Our DFT code, r²SCAN DFPT Γ-point phonons, permittivity and Born charges with their ground state (11 atoms, 80 k-points, further k-points of its own for the field's response): 18 s on 16 vCPUs (AMD EPYC).", "pydefect, finite-size charge corrections, 16 runs: 2 to 3 s each on 4 vCPUs (AMD EPYC), summing to 41 s.", "Its runs, timed or not, include those on the perfect crystal, and any on an element, but not those behind its hull of competing phases."]}}